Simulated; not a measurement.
{"formula": "Rb2TaSCl5", "space_group": "I4mm", "property": "spin–orbit splittings at the band edges", "method": {"name": "r²SCAN with spin–orbit coupling", "program": "dft", "known_error": "In our tests on 11 semiconductors with no atom heavier than tellurium, r²SCAN's split-off energies were typically 5% under the measured ones (in Carrier and Wei, arXiv:cond-mat/0403409), while its gaps are usually too narrow, and its spin splittings have had only one test against measurement (Sakano et al., arXiv:1205.3005)."}, "notes": ["The bands, and so the gap, were made self-consistent with spin–orbit coupling, with no atom moved.", "Coordinates of k are in the reciprocal axes of the conventional cell.", "The remaining notes are on the crystal's structure and ground state.", "The gap of a halide in r²SCAN+rVV10 is typically 25 to 35% too narrow, by our tests."], "values": {"r²SCAN_gap_without_the_coupling_eV": 2.5, "r²SCAN_gap_with_the_coupling_eV": 2.46, "valence_top_at": "Γ", "conduction_bottom_at": "zone-boundary point k = (0, 0, 1)", "valence_spin_splitting_meV": 0, "valence_spin_splitting_coefficient_α_eV_Å": "under 0.05", "conduction_spin_splitting_meV": 0, "conduction_spin_splitting_coefficient_α_eV_Å": "under 0.05"}, "structure": {"cell": {"a": 6.941, "c": 10.216}, "sites": [["Rb", "4b", 0, 0.5, 0], ["Ta", "2a", 0, 0, 0.2285], ["S", "2a", 0, 0, 0.0129], ["Cl", "2a", 0, 0, 0.4825], ["Cl", "8c", 0.2429, 0.2429, 0.2538]], "relaxed_in": "r²SCAN+rVV10", "starting_structure": "a calculated one from the Alexandria database"}, "ground_state": {"method": "r²SCAN+rVV10", "program": "dft", "energy_above_hull_meV_per_atom": 0, "magnetic_order": "none"}, "notes_on_the_results": {"notes": ["Without the coupling, the valence edge at Γ has three levels within 285 meV. With it, the second pair of levels there lies 52 meV lower than the first, and the third 310 meV lower. The closest fit to one threefold level has a split-off energy of 79 meV. That doesn't count as a value, since unrelated levels can fit an energy so far under their spread by chance.", "Without the coupling, the conduction edge isn't a threefold level that lies clear of the other bands, so it gets no split-off energy.", "Spins at the valence edge: the band's two branches lie within 1 meV of each other. Near Γ they have no splitting that is linear in k, or one with a coefficient under 0.05 eV Å.", "Spins at the conduction edge: the band's two branches lie within 1 meV of each other. Near the zone-boundary point k = (0, 0, 1) they have no splitting that is linear in k, or one with a coefficient under 0.05 eV Å. The fit gives about 0.029, which is too small to be resolved here."]}, "run_times": {"this_property": ["r²SCAN single point, 2 runs (9 atoms): 9 s (75 k-points) and 18 s (200 k-points) on 4 vCPUs (Intel Xeon).", "r²SCAN single point with band energies, 2 runs (9 atoms, 75 k-points): 9 s (bands at 42 k-points) and 9 s (bands at 11 k-points) on 4 vCPUs.", "r²SCAN+SOC single point with band energies (9 atoms, 75 k-points, with a search for the band edges over many further k-points): 11 s on 16 vCPUs (AMD EPYC).", "Together these used 5.9 vCPU-minutes."]}}